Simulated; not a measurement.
{"formula": "TiVPt2", "space_group": "P4/mmm", "property": "magnetocrystalline anisotropy and orbital moments", "method": {"name": "r²SCAN with spin–orbit coupling, in the projected form, by second variation, summed by tetrahedra", "program": "dft", "known_error": "On 20 ferromagnetic metals in our tests, given their measured structures and orders, it had the measured easy direction for 16 and the anisotropy constant within a factor of two for 10, but another order can reverse its sign. r²SCAN has no unique form for spins that can tilt. On 60 random magnets with small cells, in the DFT code but with smearing, older PAW data and coarser k-meshes, the spin–orbit part in its multicollinear form, which we trust less, differed from the projected form's by a median of 21%, and had the other sign for 6. In the projected form, second variation came within 10% of self-consistent runs for 56 of the 58 of those that had both."}, "notes": ["With so heavy an element, second variation can be a third off a self-consistent result.", "The anisotropy is for 0 K, and includes the dipolar energy. We haven't tested the orbital moments against measurements.", "The remaining notes are on the crystal's structure and ground state.", "r²SCAN can give a metal moments that are too large, or that the real one lacks, and can choose the wrong order."], "caution": "The crystal's structure or ground state is in some doubt; see the notes after the results.", "values": {"anisotropy_constant_MJ_per_m3": 0.47, "anisotropy_energy_meV_per_magnetic_atom": 0.17, "easy_axis": "c", "hard_axis": "b", "direction_is_clear_of_the_k_point_error": true, "orbital_moments_μB": {"spins along c": {"V": 0.002}, "spins along a": {"V": 0.004}}}, "structure": {"cell": {"a": 3.913, "c": 3.883}, "sites": [["Ti", "1a", 0, 0, 0], ["V", "1c", 0.5, 0.5, 0], ["Pt", "2e", 0, 0.5, 0.5]], "relaxed_in": "r²SCAN", "starting_structure": "a calculated one from the Alexandria database"}, "ground_state": {"method": "r²SCAN", "program": "dft", "energy_above_hull_meV_per_atom": 0, "magnetic_order": "antiferromagnetic"}, "notes_on_the_results": {"notes": ["In the calculated order, spins are opposed in all of the V–V pairs at 3.88 Å and in half at 3.91 Å. The real crystal's pattern can be another.", "Spin–orbit coupling is added to the collinear state by second variation. In r²SCAN the spin moments within atomic spheres are V ±1.79 μB.", "The easiest direction is c. Spins along a cost 0.175 meV per magnetic atom more, and along b, the hardest, 0.875. The barrier between the first two is K = 0.47 MJ/m³, to within about 0.04 from the k-points and how they are summed. The order has less symmetry than the crystal, and this is for the domain whose spins are reversed by the shortest step along b and kept by that along a.", "In meV per magnetic atom, the energy along a less that along c is made of +0.186 from spin–orbit coupling in second variation with smearing, +0.005 from removing the smearing and −0.017 from the dipolar fields between the atoms (without a sample's shape). Half the change in each element's spin–orbit energy is Ti −0.006, V −0.034, Pt +0.211. That splits what two elements cause together equally between them, and would add up to the first part if second order were exact.", "Orbital moments are means over a site's atoms, projected on orthogonalised (Löwdin) atomic orbitals, in second variation, and positive where parallel to the atom's spin.", "The dipolar part is summed over the spin density of the run without spin–orbit coupling. It leaves out each atom's field on itself, taking an atom to be all the points that lie nearest to it.", "In its projected form, r²SCAN sees the spin density only along the direction that is being tested, so a tilt of the spins away from that direction has no exchange field.", "The finest k-mesh has 3,456 points. The directions' energies are summed on it by tetrahedra, which have no smearing but converge more slowly with the k-mesh. The density, the spin and orbital moments and the elements' shares have a Gaussian smearing of 0.1 eV. The PAW data and the cutoff, of 627 eV, are the defaults of the DFT code.", "The remaining notes are on the crystal's structure and ground state.", "In its magnetic order, a distortion strains the crystal by up to 0.3%, which is averaged out in the structure that is given."]}, "run_times": {"this_property": ["r²SCAN single point (8 atoms, 432 k-points, spin-polarised): 42 s on 4 vCPUs (Intel Xeon).", "NumPy and SciPy, dipolar sum over the spin density: 6 s on 4 vCPUs (Intel Xeon).", "r²SCAN single point with force-theorem magnetic anisotropy, continued from the converged state (8 atoms, 432 k-points, 3,456-point k-mesh for the non-self-consistent bands, spin-polarised): 6.1 min on 4 vCPUs (Intel Xeon).", "Together these used 28 vCPU-minutes."]}}